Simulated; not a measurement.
{"formula": "Au2In3Ga9", "space_group": "Immm", "property": "optical response and colour of a metal", "method": {"name": "r²SCAN", "program": "dft", "known_error": "In our tests on 21 metals, its reflectance near 633 nm missed the measured one by 4 percentage points in the median, but by 19 to 28 in copper, TiN and AuAl₂, and in an earlier test by 38 in VN."}, "notes": ["The spectrum is that of independent particles, without local fields or spin–orbit coupling. The free electrons' damping isn't calculated, but taken as 0.1 eV. The transitions between bands are smeared by 0.1 eV, and their lifetimes, which would smooth peaks and dips, are left out.", "A reflectance is a flat surface's at normal incidence, and the colour is that of its mirror reflection in daylight. They and ε are means over polarisations. The film is free-standing and has that mean ε, and the sunlight is AM1.5G. The sphere is far smaller than the wavelength, and a value for a range is a mean over photon energy.", "The lowest plasmon is taken as the first energy at which ε₁ rises through zero with an ε₂ under 2, or under 5 if that zero is sharp. The strongest peak of energy loss can lie far higher. Over 8 eV ε₁ often grazes zero, so the plasmon can be many eV wide, and another zero could have counted. Its energy hasn't been tested against measurement."], "values": {"unscreened_plasma_energy_of_free_electrons_eV": 6.02, "least_unscreened_plasma_energy_over_polarisations_eV": 5.58, "polarisation_of_plasmon_and_onset": "along a", "lowest_plasmon_eV": 13.17, "interband_onset_eV": null, "reflectance_percent": {"450 nm": 81, "550 nm": 81, "633 nm": 80, "650 nm": 80}, "permittivity_at_633_nm": {"ε1": -33, "ε2": 35}, "interband_ε2": {"0.5 eV": 185, "0.75 eV": 131, "1 eV": 89, "1.25 eV": 62, "1.5 eV": 52, "2 eV": 33, "3 eV": 11, "5 eV": 2.6}, "plasmonic_quality_−ε1/ε2_at_633_nm": 0.94, "colour_CIELAB": {"L*": 92, "a*": 0, "b*": 0, "C*": 0}, "sunlight_absorbed_by_an_opaque_piece_percent": 19, "daylight_through_a_10_nm_film_percent": 10, "width_of_hyperbolic_range_eV": 0.0, "absorption_of_a_small_sphere_in_water_um2_per_um3": {"400 to 700 nm": 5.9, "700 to 1350 nm": 1.7}, "mean_interband_ε2_from_800_to_2500_nm": 99}, "structure": {"cell": {"a": 4.293, "b": 10.757, "c": 12.068}, "sites": [["Au", "4g", 0, 0.2752, 0], ["In", "2b", 0, 0.5, 0.5], ["In", "4j", 0.5, 0, 0.3254], ["Ga", "2c", 0.5, 0.5, 0], ["Ga", "8l", 0, 0.1203, 0.1706], ["Ga", "8l", 0, 0.2182, 0.3666]], "relaxed_in": "r²SCAN", "starting_structure": "a calculated one from the Alexandria database"}, "ground_state": {"method": "r²SCAN", "program": "dft", "energy_above_hull_meV_per_atom": 120, "magnetic_order": "none"}, "notes_on_the_results": {"notes": ["The free electrons' plasma energy is 6.02 eV (6.7 along a, 5.7 along b and 5.6 along c). The plasmon is given for light polarised along a, where the crystal conducts best. With the transitions between bands, the lowest plasmon lies at 13.17 eV, where that polarisation's ε₁ rises through zero and ε₂, with the free electrons' part, is 0.36.", "For light polarised along a, the ε₂ of the transitions between bands is already over 1 at 0.3 eV, the lowest energy that is looked at, so no onset is given. A clear window, in which it stays under 1 just above the plasmon, is looked for only where the plasmon lies under 5 eV.", "At 633 nm, depending on the polarisation, it reflects 79% along a, 82% along b and 79% along c, a contrast of 3 points.", "The absorption of a small sphere of it in water has no strong, clear peak between 0.5 and 5 eV, but rises to 85 μm² per μm³ by 5 eV. The sphere's plasmon needs ε₁ near −3.5 and a small ε₂."]}, "run_times": {"this_property": ["r²SCAN single point with independent-particle optics (14 atoms, 216 k-points, 108-point k-mesh for the optics, 180 bands, k·p interpolation between the k-points): 2.2 min on 4 vCPUs (Intel Xeon)."]}}